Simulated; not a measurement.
{"formula": "Cu2B2SeS3", "space_group": "C2", "property": "point defect", "of": {"defect": "Se on S's site", "site": ["S", "4c", 0.2499, 0.7674, 0.3059]}, "method": {"name": "DD-RSH-CAM supercell at one k-point, with the atoms held where r²SCAN left them after a search in PBEsol, and corrected for its size", "program": "VASP 6.6.1, with our DFT code for the band gap and the permittivities, and pydefect 0.10.1 for the correction", "known_error": "This sort of defect wasn't checked systematically, but donors' levels deeper than 0.1 eV were 0.4 eV from measured ones on average, and anion vacancies' 0.2 eV."}, "notes": ["An electron that might trap itself beside it wasn't sought. Only the nearest neighbours are listed, so longer bonds may be left out.", "The remaining notes are on the crystal's structure and ground state.", "r²SCAN puts Cu's and Ag's filled d levels too high, so such a compound's gap is typically 0.6 to 1.1 eV too narrow, and can close."], "structure": {"cell": {"a": 10.436, "b": 5.014, "c": 5.116, "beta": 118.37}, "sites": [["Cu", "4c", 0.1335, 0, 0.8728], ["B", "4c", 0.1283, 0.5226, 0.3879], ["Se", "2a", 0, 0.3104, 0], ["S", "2b", 0, 0.7168, 0.5], ["S", "4c", 0.2499, 0.7674, 0.3059]], "relaxed_in": "r²SCAN", "starting_structure": "a calculated one from the Open Quantum Materials Database"}, "values": {"host_band_gap_eV": 2.89, "stable_charges": [0], "transition_levels": []}, "ground_state": {"method": "r²SCAN", "program": "our DFT code", "energy_above_hull_meV_per_atom": 21, "magnetic_order": "none"}, "notes_on_the_results": {"notes": ["Charges from +2 to −2 were calculated, in a supercell of 64 atoms whose images lie 10.2 Å apart. There, at one mean-value k-point, away from Γ, VASP relaxed 18 defect structures with PBEsol, and then, with r²SCAN, the best at each charge that the defect held. A relaxation stops, often at its first step in the second functional, once it is predicted to gain under 4 meV more in the first or 8 meV in the second, and that gain is counted. One that runs out of steps may have up to 50 meV left. The size correction (after Kumagai and Oba) uses a static permittivity of 9.2 to 9.5 by axis. Of two sites it is on the one that is lowest at a charge of 0, by 0.01 eV in PBEsol. Its other charges were started only there, and on another site its levels may differ.", "VASP then ran DD-RSH-CAM on three of the defect's structures and on the perfect cell, with the atoms held. Those are the states that were stable in r²SCAN or might become so, and the hybrid hasn't tested any other charge. The valence-band top is the perfect cell's highest level, moved by r²SCAN's step from its k-point to the true top, and the gap of 2.9 eV is DD-RSH-CAM's by our DFT code. DD-RSH-CAM's share of exact exchange falls from 100% at short range to 12% at long range, which is the inverse of the crystal's electronic permittivity, and is half way between at 0.3 Å. In our tests DD-RSH-CAM gives Cu₂O its measured gap, but makes those of CuCl, CuBr and CuI 0.5 to 0.8 eV too wide.", "The defect is neutral at every Fermi level, with no level found in the gap. No positive state was found to be stable in the gap. No negative state was found to be stable in the gap (though the crossing (0/−2) lies only 0.30 eV inside the conduction band).", "Counting from the valence-band top, the study from r²SCAN's energies, in HSE06's gap of 2.6 eV, has no level in the gap.", "At a charge of 0, it has 2 B at 2.07 Å and 2 Cu at 2.37 Å, where S had 2 B at 1.95 Å and 2 Cu at 2.28 Å."]}, "run_times": {"this_property": ["Our DFT code, r²SCAN DFPT permittivity and Born charges with their ground state (8 atoms, 128 k-points, further k-points of its own for the field's response): 28 s on 4 vCPUs (AMD EPYC 9R45).", "Our DFT code, RPA@r²SCAN dielectric matrix at one q-point with its ground state (8 atoms, 6 k-points, 1,057 empty bands, 150 eV screening cutoff): 28 s on 16 vCPUs (AMD EPYC).", "Our DFT code, DD-RSH-CAM single point (8 atoms, 75 k-points): 41 s on 16 vCPUs (AMD EPYC).", "Our DFT code, DD-RSH-CAM's screened stand-in single point with band energies (8 atoms, 75 k-points, bands at 3 k-points): 59 s on 16 vCPUs (AMD EPYC).", "Our DFT code, r²SCAN single point (8 atoms, 75 k-points): 9 s on 4 vCPUs (AMD EPYC).", "Our DFT code, HSE06 single point with band energies (8 atoms, 75 k-points, bands at 3 k-points): 45 s on 16 vCPUs (AMD EPYC).", "Our DFT code, r²SCAN single point with band energies (8 atoms, 180 k-points, bands at 4 k-points): 15 s on 4 vCPUs (AMD EPYC).", "Our DFT code, r²SCAN DFPT Γ-point phonons, permittivity and Born charges with their ground state (8 atoms, 128 k-points, further k-points of its own for the field's response): 28 s on 16 vCPUs (AMD EPYC).", "pydefect, finite-size charge corrections, 17 runs: 2 to 4 s each on 4 vCPUs, summing to 42 s.", "Its runs, timed or not, include those on the perfect crystal, and the semilocal search for the defect's structures."]}}